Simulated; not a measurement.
{"formula": "Ca3IrAg2", "space_group": "Cmmm", "property": "relaxed structure and formation energy", "method": {"name": "r²SCAN", "program": "our DFT code", "known_error": "On alloys and other crystals with few anions or none in our tests, it missed measured formation enthalpies by 0.05 eV per atom and volumes by 1.5% on average. Its competing phases and elements may have used any of our builds. Put on one zero, their energies agreed within 0.13 meV per atom in nine of ten, but about one magnetic run in fifty ended in another state."}, "notes": ["A learned potential took the relaxation's first steps, and DFT finished it. No distortion of lower symmetry was looked for, except any that an order of spins or orbitals brings, so the crystal may be unstable against one.", "The values with spin–orbit coupling rest on a further run, with no atom moved. All the others leave it out. In our tests on six compounds, our DFT code and VASP differed by 0.01 eV per atom on average in the coupling's effect on the formation energy.", "The hull is built from a list of measured and predicted phases of these elements, in the same method. Most of those were relaxed by a learned potential and then loosely by DFT, which in a few left the potential's cell as it was.", "In our tests the cohesive energies of 22 transition metals missed by 0.4 eV per atom on average, and a compound carries its elements' errors in proportion.", "The states at the Fermi level are averaged over about 0.1 eV.", "A label such as Ca1 counts that element's sites, in the structure's order.", "The formation energy is relative to fcc Ca, fcc Ir and fcc Ag.", "Our list of phases has no other structure of this formula, so none was compared."], "values": {"formation_energy_eV_per_atom": -0.289, "energy_above_hull_meV_per_atom": 69, "cohesive_energy_eV_per_atom": 3.47, "band_gap_eV": 0.0, "states_at_fermi_level_per_eV_per_atom": 0.35, "unenhanced_sommerfeld_coefficient_mJ_per_K2_per_mol_of_atoms": 0.83, "density_g_per_cm3": 6.37, "volume_Å3_per_atom": 22.93, "magnetic_order": "none", "formation_energy_with_spin_orbit_eV_per_atom": -0.272, "band_gap_with_spin_orbit_eV": 0.0, "states_at_fermi_level_with_spin_orbit_per_eV_per_atom": 0.37, "dimensions_of_bonding": 3, "is_polar": false, "nearest_neighbours_Å": {"Ca–Ir": 2.96, "Ca–Ag": 3.03}, "neighbours": {"Ca1": "2 Ir at 2.96 Å, 6 Ag (2 at 3.03, 2 at 3.14 and 2 at 3.18 Å) and 5 Ca (1 at 3.40 and 4 at 3.62 Å)", "Ca2": "3 Ir (1 at 2.98 and 2 at 3.00 Å), 5 Ag at 3.09 to 3.29 Å and 5 Ca (1 at 3.29, 2 at 3.40 and 2 at 3.62 Å)", "Ir": "8 Ca (2 at 2.96, 2 at 2.98 and 4 at 3.00 Å) and 2 Ag at 3.48 Å", "Ag1": "8 Ca (4 at 3.03 and 4 at 3.09 Å), 4 Ir at 3.48 Å and 2 Ag at 3.65 Å", "Ag2": "8 Ca (4 at 3.18 and 4 at 3.29 Å) and 6 Ag (4 at 3.51 and 2 at 3.65 Å)", "Ag3": "8 Ca (2 at 3.14, 2 at 3.16 and 4 at 3.21 Å) and 4 Ag (2 at 3.51 and 2 at 3.61 Å)"}, "shortest_distances_of_other_pairs_Å": {"Ir–Ir": 3.67}, "lowest_mixture_of_other_formulas": [{"formula": "CaAg", "space_group": "Pnma", "share_of_atoms": 0.667, "formation_energy_eV_per_atom": -0.308, "structure_is_by_analogy": true}, {"formula": "CaIr2", "space_group": "P6_3/mmc", "share_of_atoms": 0.188, "formation_energy_eV_per_atom": -0.545, "structure_is_by_analogy": true}, {"formula": "Ca5Ir2", "space_group": "C2/c", "share_of_atoms": 0.146, "formation_energy_eV_per_atom": -0.347, "structure_is_from": "Alexandria"}], "energy_above_that_mixture_meV_per_atom": 69}, "structure": {"cell": {"a": 5.013, "b": 15.035, "c": 7.301}, "sites": [["Ca", "4k", 0, 0, 0.2329], ["Ca", "8n", 0, 0.3263, 0.2251], ["Ir", "4i", 0, 0.1609, 0], ["Ag", "2b", 0.5, 0, 0], ["Ag", "2c", 0.5, 0, 0.5], ["Ag", "4j", 0, 0.1635, 0.5]], "relaxed_in": "r²SCAN", "before_relaxation": {"source": "a calculated one from the Alexandria database", "space_group": "Cmmm", "cell": {"a": 5.035, "b": 15.154, "c": 7.401}, "sites": [["Ca", "4k", 0, 0, 0.2336], ["Ca", "8n", 0, 0.3264, 0.2244], ["Ir", "4i", 0, 0.1605, 0], ["Ag", "2b", 0.5, 0, 0], ["Ag", "2c", 0.5, 0, 0.5], ["Ag", "4j", 0, 0.1645, 0.5]]}}, "notes_on_the_results": {"notes": ["The CaAg in the mixture lies 2 meV per atom below a measured form, which is in space group Cmcm (COD 1509163).", "No lower state came from starting with parallel or opposed spins."]}, "run_times": {"relaxation_and_ground_state": ["The learned potential PET-MAD, first guess at the structure, which DFT may not use (12 atoms): 21 s on 4 vCPUs (AMD EPYC).", "Our DFT code, r²SCAN single point, 7 runs (12 atoms): from 18 s (48 k-points, spin-polarised) to 68 s (144 k-points, spin-polarised, light settings) on 4 vCPUs (Intel Xeon), summing to 4.9 min.", "Our DFT code, r²SCAN single point, 5 runs: from 13 s (12 atoms, 320 k-points) to 60 s (24 atoms, 72 k-points, spin-polarised, light settings) on 16 vCPUs, summing to 3.4 min.", "Our DFT code, r²SCAN relaxation (12 atoms, 144 k-points, 4 steps): 10 s on 16 vCPUs (Intel Xeon).", "Our DFT code, r²SCAN single point with band energies (12 atoms, 160 k-points, bands at 170 k-points): 17 s on 16 vCPUs (AMD EPYC).", "Our DFT code, r²SCAN single point with density of states (12 atoms, 72 k-points, 576-point k-mesh for the density of states): 14 s on 16 vCPUs (AMD EPYC).", "Our DFT code, r²SCAN+SOC single point with density of states (12 atoms, 72 k-points, 576-point k-mesh for the density of states): 79 s on 16 vCPUs (Intel Xeon).", "Together these used 1.8 vCPU-hours."]}}